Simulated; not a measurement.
{"formula": "Li2SrCeF8", "space_group": "I-4", "property": "orbital make-up of the electronic states", "method": {"name": "r²SCAN, with Löwdin's projections of the states", "program": "our DFT code", "known_error": "In our tests on 61 crystals, our DFT code and VASP agreed within 0.05 eV on a centre and 1 point on a share nine times in ten, but another choice of orbitals often changes a share by 10 to 60% of itself, and typically moves a centre by 0.1 eV, or by 0.3 for an early metal's d and 0.7 for a metal's p."}, "notes": ["Our DFT code projects the states on free atoms' orbitals, made orthogonal by Löwdin's method, and our own script averages over energy, so counts and shares are approximate.", "A shell's centre is the mean energy of the middle 80% of its filled states, over all its element's atoms, and its marks are the means around their 10% and 90% points. Its count includes its share of the bonds, so a formally empty shell has one too.", "What a shell has below the lowest energy that is counted, as in the 2s bands of N, O and F, is left out, so its count can be short.", "Energies are from the valence-band top, and states are counted down to −12 eV. A shell may have gaps between its marks, so its centre is a mean and needn't be a level. Weight in a distant band can pull a mark far out, and the centre too.", "The shares of the highest filled and the lowest empty state are means over any states that are degenerate with them. Those within 0.3 eV can differ, since a flatter band nearby can outweigh that state.", "The rest of the states lies in shells that aren't named, such as most elements' outer s, or in no orbital, as between the atoms. Most metals' empty p shells aren't projected on, so their neighbours' counts and shares take in part of that weight.", "The empty d shell of Sr is projected on for the shares, and not for the counts.", "The d shells of Sr and Ce are wide enough to take in part of the neighbours' states, so their weight in the filled states can be too high.", "These states are calculated without spin–orbit coupling, which would split Ce 4f.", "The remaining notes are on the crystal's structure and ground state.", "The gap of a halide in r²SCAN is typically 25 to 35% too narrow, by our tests."], "values": {"filled_shells": {"Ce 5d": {"electrons_per_atom": 1.1, "centre_eV": -2.14, "lower_mark_eV": -2.4, "upper_mark_eV": -1.4}, "Ce 4f": {"electrons_per_atom": 0.7, "centre_eV": -1.14, "lower_mark_eV": -1.8, "upper_mark_eV": -0.4}, "F 2p": {"electrons_per_atom": 5.6, "centre_eV": -1.05, "lower_mark_eV": -2.2, "upper_mark_eV": -0.2}}, "shares_within_0.3_eV_of_the_valence_band_top_percent": {"F 2p": 98, "Ce 4f": 1, "the rest": 1}, "shares_within_0.3_eV_of_the_conduction_band_bottom_percent": {"Ce 4f": 94, "F 2p": 5, "the rest": 1}, "shares_of_the_highest_filled_state_percent": {"F 2p": 99, "the rest": 1}, "shares_of_the_lowest_empty_state_percent": {"Ce 4f": 97, "F 2p": 3}}, "structure": {"cell": {"a": 5.261, "c": 11.339}, "sites": [["Li", "2a", 0, 0, 0], ["Li", "2c", 0, 0.5, 0.25], ["Sr", "2b", 0, 0, 0.5], ["Ce", "2d", 0, 0.5, 0.75], ["F", "8g", 0.1411, 0.2726, 0.9111], ["F", "8g", 0.1698, 0.7777, 0.3215]], "relaxed_in": "r²SCAN", "starting_structure": "a calculated one from the Alexandria database"}, "ground_state": {"method": "r²SCAN", "program": "our DFT code", "energy_above_hull_meV_per_atom": 4, "magnetic_order": "none"}, "run_times": {"this_property": ["Our DFT code, r²SCAN single point with density of states, 2 runs (12 atoms, 6×6×6 k-mesh, 12×12×12 k-mesh for the density of states): 18 to 53 s each on 16 vCPUs.", "Of these, the runs added for the analysis of the shells (methods run: r²SCAN) used 14 vCPU-minutes.", "Of these, the runs added for the analysis of the band edges (methods run: r²SCAN) used 4.8 vCPU-minutes.", "A calculation may also rest on runs that weren't added for it."]}}